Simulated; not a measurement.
{"formula": "Ca2Rh5InB2", "space_group": "P4/mbm", "property": "Bader charges", "method": {"name": "r²SCAN, with Bader's analysis of the density", "program": "our DFT code", "known_error": "In our tests on over 100 crystals, our DFT code's and VASP's mean charges of an element differed by 0.01 e in the median, and by about 0.3 e at most, in perchlorates, where our DFT code's match a calculation with all the electrons."}, "notes": ["Sites are numbered by element in the order of the structure's list, and are given only where an element's atoms differ by 0.05 e or more.", "A Bader charge is not an oxidation state: in a salt it's usually smaller, and in an alloy it also counts how the atoms share the space.", "Our own script averages the atoms' charges, and gives any maximum of the density on a bond between two like atoms of a non-metal or metalloid to those atoms.", "Electrons between the atoms, as in an electride, count as an atom's unless the density has a maximum there."], "structure": {"cell": {"a": 9.824, "c": 3.026}, "sites": [["Ca", "4g", 0.1775, 0.6775, 0], ["Rh", "2c", 0, 0.5, 0.5], ["Rh", "8j", 0.0694, 0.2287, 0.5], ["In", "2a", 0, 0, 0], ["B", "4g", 0.3786, 0.8786, 0]], "relaxed_in": "r²SCAN", "starting_structure": "a calculated one from the Alexandria database"}, "values": {"mean_charges_e": {"Ca": 1.32, "Rh": -0.58, "In": 0.38, "B": -0.05}, "charges_of_unlike_sites_e": {"Rh1": -0.4, "Rh2": -0.63}, "mean_basin_volumes_Å3": {"Ca": 11.5, "Rh": 18.1, "In": 16.9, "B": 7.7}}, "ground_state": {"method": "r²SCAN", "program": "our DFT code", "energy_above_hull_meV_per_atom": 0, "magnetic_order": "none"}, "run_times": {"this_property": ["Our DFT code, r²SCAN single point with Bader charges (20 atoms, 288 k-points): 27 s on 16 vCPUs (Intel Xeon)."]}}